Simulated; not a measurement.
{"material": "amorphous SiO₂/largely crystalline HfO₂ with an oxide layer of 50% Ga and 50% Sc", "family": "dipole layers between amorphous silica and largely crystalline hafnia", "design": {"dopant": "Ga", "codopant": "Sc", "share": 50}, "added_cations_1e14_per_cm2": {"Ga": 3.63, "Sc": 3.63}, "method": "Learned potentials made this structure. NEP89 quenched the two films, and PET-MAD relaxed them, and then, with every mass set to 25 u, melted the middle of the stack at 5000 K, held it at 3200 K for 4.5 ps, cooled it to 1400 K in 9 ps and then to 100 K, and relaxed it. r²SCAN at 500 eV (PAW, Γ point, dipole correction) then relaxed it for up to 12 steps, towards 0.12 eV/Å. Atoms tagged 0 stayed where the potentials put them, and those tagged 2 moved as one body. The undoped stacks' and crystalline oxides' values were calculated beforehand in the DFT code, with the same PAW files. A threshold shift is the vacuum step of a blank, which is the same stack with a layer of HfO₂, less this stack's.", "check_against_measurements": "This method missed its check: for six elements, differences between mean shifts were 0.32 V off, where 0.25 was allowed and predicting no change gives 0.44. That supports a large change's direction, and not its size. The other quantities are unchecked. No measured shift was compared for Ga. Measured with Sc alone, in other stacks: −0.05 V for a whole film of its oxide, with fixed charge taken out (Adachi et al., ECS Transactions 11(4), 157, 2007).", "limits": "There is no silicon channel, gate metal or fixed charge, and the layer was put at the interface by hand. The potentials have no explicit long-range electrostatics. PET-MAD's energies favour large dipoles more than r²SCAN's do, so it probably exaggerates differences between layers. The slab's free faces can set its gap. The melt's height is fixed by an assumed volume for each oxide, which the added thickness mostly repeats.", "note": "This is one small glass. Its step scatters from glass to glass by 0.6 to 1.2 V, depending on the layer, so only the mean of many is a prediction. A state's shares are as the DFT code divides it among the atoms, and another division would give other shares.", "zero_of_the_shifts": "The blank only adds HfO₂ to HfO₂, which should shift nothing, yet its vacuum step lies 0.26 ± 0.05 V from that of the stack with no layer, for an unknown cause. So the zero of these shifts is unsure by about that much, and those from the blank were mostly more negative than the measured ones. This layer's mean shift is negative from the blank and positive from the stack with no layer, so the calculation doesn't show which way it moves a threshold.", "threshold_shift_of_all_cells_V": {"mean": -0.052, "standard_error": 0.061, "cells": 126, "mean_from_the_stack_with_no_layer": 0.207}, "r2SCAN": {"vacuum_step_hafnia_less_silica_eV": -1.611, "slab_gap_eV": 4.143, "highest_filled_state_shares": {"O": 0.94, "Si": 0.01, "Hf": 0.03, "Sc": 0.02, "Ga": 0.0}, "lowest_empty_state_shares": {"O": 0.4, "Si": 0.0, "Hf": 0.6, "Sc": 0.0, "Ga": 0.0}, "threshold_shift_V": 0.321, "largest_force_left_eV_per_angstrom": 0.076, "dopants": {"Ga": {"effective_coordination_number": 3.92, "oxygen_bond_angstrom": 1.844, "share_of_its_oxygens_on_Si": 0.64, "share_of_its_oxygens_on_Hf": 0.43}, "Sc": {"effective_coordination_number": 5.25, "oxygen_bond_angstrom": 2.108, "share_of_its_oxygens_on_Si": 0.05, "share_of_its_oxygens_on_Hf": 0.82}}, "Si_O_Si_bridges": 42, "oxygens_on_one_Si": 12, "O_O_bonds": 0}, "structure_from_the_learned_potentials": {"cell_angstrom": [10.5, 10.5, 29.0], "elements": "O O O Si O Si Si Si Si O O O Si O O Si O O Si O Si O O Si O Si O Si O Si O O O O O Si O O Si O Si O O O O O O Si O O O O O O O Si O Si Si Si Si O Si O O O O O Si O O O O Hf O Hf Hf O O O O O O O O O Hf Hf O O O Hf O Hf O O O O Hf O Hf O O O Hf O Hf Hf O O O O Hf Hf Hf O Hf Hf O Hf O O O Hf Hf Hf O O O Hf O Hf O O O O O O O O Hf O O O O O O O O Sc O Ga Sc O Ga O Sc O Ga O Sc O Ga O", "tags": "10100111100101111100001100001000111111010101001000010001111010110101010022122122122221112121112222212211211121221221111211112212122111212111122211111111111111111111", "positions_angstrom": [[2.502, 5.145, 10.658], [8.64, 5.703, 7.721], [1.875, 9.719, 9.282], [5.654, 4.928, 6.912], [6.681, 10.021, 9.021], [6.152, 1.046, 9.317], [2.67, 3.029, 13.75], [2.516, 6.43, 11.684], [1.454, 4.735, 9.466], [6.353, 4.644, 8.358], [8.553, 8.902, 7.603], [1.504, 3.422, 14.786], [1.719, 0.686, 8.702], [8.436, 0.677, 12.182], [9.394, 6.054, 11.695], [9.506, 10.166, 11.517], [4.815, 0.902, 10.203], [0.45, 0.251, 11.934], [2.967, 1.622, 6.133], [2.766, 3.223, 5.822], [8.082, 9.222, 9.1], [2.188, 3.916, 8.191], [8.004, 7.839, 9.993], [1.765, 1.119, 11.545], [8.873, 7.211, 5.574], [7.969, 4.474, 8.568], [9.904, 9.843, 5.562], [2.728, 4.519, 6.776], [1.947, 2.471, 12.393], [0.227, 0.651, 6.103], [0.451, 7.987, 6.944], [4.494, 1.259, 5.64], [3.591, 4.393, 13.639], [9.197, 10.123, 9.911], [8.116, 4.604, 10.108], [2.721, 8.396, 9.516], [1.598, 1.626, 10.002], [7.125, 7.132, 12.399], [8.563, 2.838, 6.18], [2.998, 0.082, 11.768], [8.208, 5.837, 6.151], [7.152, 1.942, 10.283], [2.876, 1.287, 7.727], [5.47, 9.6, 12.107], [8.455, 3.114, 7.794], [5.592, 3.574, 6.046], [1.694, 6.39, 13.085], [9.53, 8.482, 6.39], [0.432, 0.506, 7.719], [6.58, 5.996, 6.103], [1.726, 0.815, 5.441], [1.992, 7.639, 10.738], [4.114, 5.325, 7.037], [0.811, 6.047, 8.73], [7.326, 1.817, 5.765], [8.442, 7.409, 11.53], [5.933, 2.969, 15.463], [4.376, 10.104, 11.061], [5.524, 8.948, 15.506], [1.43, 6.865, 7.478], [7.693, 2.06, 11.841], [1.761, 5.754, 6.327], [9.353, 4.538, 11.116], [0.184, 4.089, 10.295], [8.563, 4.352, 5.495], [3.983, 6.804, 12.328], [5.712, 1.647, 7.879], [4.183, 8.841, 10.02], [5.797, 2.002, 6.308], [9.327, 8.664, 12.102], [2.737, 7.598, 8.108], [9.898, 2.016, 5.799], [8.265, 3.017, 21.746], [9.739, 10.016, 23.13], [8.753, 3.357, 12.11], [9.74, 3.016, 23.13], [1.901, 8.266, 22.027], [6.535, 8.271, 19.724], [0.534, 4.764, 23.498], [3.014, 6.516, 21.742], [9.778, 1.454, 19.515], [5.735, 6.518, 21.548], [8.593, 1.267, 23.559], [3.342, 4.766, 23.556], [8.263, 6.519, 21.746], [1.767, 1.212, 19.774], [5.926, 2.999, 19.352], [3.069, 6.754, 14.494], [0.534, 8.267, 23.501], [2.124, 3.035, 17.926], [5.734, 10.016, 21.549], [2.796, 1.075, 17.974], [1.428, 9.722, 17.831], [0.409, 6.407, 19.441], [0.488, 3.015, 21.542], [5.782, 1.266, 23.505], [3.016, 3.016, 21.742], [8.594, 8.268, 23.559], [4.488, 3.015, 23.132], [1.583, 6.504, 17.817], [7.152, 1.267, 22.034], [3.341, 1.267, 23.556], [4.598, 8.749, 16.801], [1.77, 0.987, 16.177], [7.153, 4.767, 22.032], [6.9, 1.162, 19.923], [5.726, 6.358, 19.365], [0.355, 10.083, 19.523], [0.485, 10.015, 21.543], [9.722, 0.706, 16.697], [0.486, 6.517, 21.544], [8.595, 4.769, 23.558], [5.633, 10.106, 19.288], [7.15, 8.268, 22.036], [1.904, 4.764, 22.027], [9.782, 4.669, 19.671], [2.88, 8.197, 17.738], [0.258, 2.448, 15.964], [7.415, 2.92, 18.026], [4.485, 10.016, 23.133], [1.334, 8.254, 19.919], [7.004, 4.788, 19.906], [1.808, 4.796, 19.878], [8.154, 8.315, 17.625], [1.902, 1.267, 22.026], [9.739, 6.517, 23.13], [9.079, 9.585, 18.927], [5.783, 4.766, 23.503], [3.667, 5.508, 16.054], [4.486, 6.515, 23.133], [5.738, 3.015, 21.548], [8.379, 1.103, 18.111], [6.808, 6.429, 17.66], [6.597, 2.329, 13.009], [3.341, 8.266, 23.554], [6.938, 10.151, 17.735], [0.534, 1.267, 23.498], [3.689, 9.799, 18.9], [9.181, 2.558, 14.831], [9.579, 8.494, 16.346], [0.528, 3.125, 19.356], [3.013, 10.016, 21.743], [8.262, 10.017, 21.746], [5.782, 8.266, 23.508], [10.025, 3.392, 17.561], [3.912, 6.882, 18.837], [4.697, 1.583, 18.519], [9.192, 6.822, 18.534], [2.169, 8.119, 15.654], [8.468, 4.804, 18.085], [6.97, 8.165, 15.745], [5.455, 1.538, 14.329], [7.712, 3.701, 14.548], [8.352, 5.072, 15.972], [7.019, 6.309, 15.754], [3.686, 1.864, 14.224], [0.55, 9.67, 16.008], [6.157, 5.443, 14.441], [4.798, 4.361, 15.045], [4.783, 7.996, 14.356], [2.961, 4.989, 18.037], [5.799, 10.422, 14.998], [5.501, 7.842, 12.588], [4.73, 4.488, 18.798]]}, "structure_after_r2SCAN": {"cell_angstrom": [10.5, 10.5, 29.0], "elements": "O O O Si O Si Si Si Si O O O Si O O Si O O Si O Si O O Si O Si O Si O Si O O O O O Si O O Si O Si O O O O O O Si O O O O O O O Si O Si Si Si Si O Si O O O O O Si O O O O Hf O Hf Hf O O O O O O O O O Hf Hf O O O Hf O Hf O O O O Hf O Hf O O O Hf O Hf Hf O O O O Hf Hf Hf O Hf Hf O Hf O O O Hf Hf Hf O O O Hf O Hf O O O O O O O O Hf O O O O O O O O Sc O Ga Sc O Ga O Sc O Ga O Sc O Ga O", "tags": "10100111100101111100001100001000111111010101001000010001111010110101010022122122122221112121112222212211211121221221111211112212122111212111122211111111111111111111", "positions_angstrom": [[2.553, 5.107, 10.597], [8.64, 5.703, 7.721], [1.888, 9.71, 9.28], [5.654, 4.928, 6.912], [6.681, 10.021, 9.021], [6.16, 1.045, 9.31], [2.967, 2.786, 13.716], [2.627, 6.354, 11.651], [1.464, 4.728, 9.447], [6.353, 4.644, 8.358], [8.553, 8.902, 7.603], [1.928, 3.114, 14.896], [1.719, 0.686, 8.702], [8.477, 0.573, 12.115], [9.472, 6.006, 11.643], [9.578, 10.098, 11.464], [4.85, 0.896, 10.236], [0.493, 0.214, 11.911], [2.967, 1.622, 6.133], [2.766, 3.223, 5.822], [8.082, 9.222, 9.1], [2.188, 3.916, 8.191], [8.02, 7.827, 9.976], [1.818, 1.057, 11.53], [8.873, 7.211, 5.574], [7.969, 4.474, 8.568], [9.904, 9.843, 5.562], [2.728, 4.519, 6.776], [2.076, 2.37, 12.414], [0.227, 0.651, 6.103], [0.451, 7.987, 6.944], [4.494, 1.259, 5.64], [3.88, 4.16, 13.599], [9.247, 10.09, 9.866], [8.136, 4.567, 10.11], [2.746, 8.389, 9.518], [1.621, 1.614, 10.009], [7.221, 7.081, 12.367], [8.563, 2.838, 6.18], [3.01, -0.022, 11.724], [8.208, 5.837, 6.151], [7.2, 1.92, 10.242], [2.876, 1.287, 7.727], [5.481, 9.543, 12.115], [8.455, 3.114, 7.794], [5.592, 3.574, 6.046], [1.896, 6.172, 13.084], [9.53, 8.482, 6.39], [0.432, 0.506, 7.719], [6.58, 5.996, 6.103], [1.726, 0.815, 5.441], [2.086, 7.61, 10.773], [4.114, 5.325, 7.037], [0.811, 6.047, 8.73], [7.326, 1.817, 5.765], [8.519, 7.357, 11.484], [6.186, 2.568, 15.471], [4.414, 10.064, 11.045], [5.876, 8.565, 15.48], [1.43, 6.865, 7.478], [7.771, 1.972, 11.779], [1.761, 5.754, 6.327], [9.392, 4.483, 11.094], [0.214, 4.044, 10.264], [8.563, 4.352, 5.495], [4.133, 6.663, 12.24], [5.712, 1.647, 7.879], [4.228, 8.836, 9.97], [5.797, 2.002, 6.308], [9.432, 8.594, 12.04], [2.737, 7.598, 8.108], [9.898, 2.016, 5.799], [8.695, 2.494, 21.653], [10.169, 9.493, 23.038], [8.831, 3.264, 12.073], [10.171, 2.493, 23.038], [2.332, 7.743, 21.935], [6.974, 7.76, 19.643], [0.965, 4.241, 23.406], [3.445, 5.993, 21.65], [10.219, 0.951, 19.406], [6.166, 5.995, 21.456], [9.024, 0.745, 23.466], [3.773, 4.243, 23.464], [8.693, 5.996, 21.654], [2.192, 0.71, 19.706], [6.349, 2.484, 19.241], [3.383, 6.366, 14.428], [0.964, 7.744, 23.408], [2.583, 2.524, 17.888], [6.165, 9.494, 21.457], [3.219, 0.574, 17.888], [1.844, 9.276, 17.763], [0.829, 5.896, 19.355], [0.918, 2.493, 21.45], [6.213, 0.743, 23.413], [3.447, 2.494, 21.65], [9.024, 7.746, 23.467], [4.919, 2.492, 23.04], [1.993, 5.996, 17.738], [7.582, 0.745, 21.942], [3.772, 0.744, 23.463], [4.974, 8.391, 16.799], [2.158, 0.522, 16.079], [7.584, 4.244, 21.94], [7.322, 0.648, 19.832], [6.148, 5.844, 19.278], [0.775, 9.593, 19.446], [0.916, 9.492, 21.451], [10.095, 0.237, 16.578], [0.916, 5.994, 21.451], [9.025, 4.246, 23.466], [6.038, 9.588, 19.2], [7.58, 7.745, 21.943], [2.334, 4.242, 21.935], [10.21, 4.156, 19.591], [3.27, 7.716, 17.734], [0.62, 1.981, 15.866], [7.84, 2.407, 17.924], [4.916, 9.493, 23.041], [1.788, 7.741, 19.807], [7.44, 4.27, 19.806], [2.238, 4.297, 19.793], [8.569, 7.82, 17.555], [2.333, 0.744, 21.934], [10.169, 5.994, 23.038], [9.501, 9.096, 18.842], [6.213, 4.243, 23.41], [4.09, 5.164, 16.0], [4.916, 5.992, 23.04], [6.168, 2.493, 21.456], [8.789, 0.586, 18.033], [7.208, 5.964, 17.571], [6.731, 2.152, 12.998], [3.771, 7.743, 23.462], [7.356, 9.647, 17.652], [0.964, 0.744, 23.406], [4.075, 9.307, 18.917], [9.572, 2.155, 14.703], [9.975, 8.013, 16.267], [0.967, 2.619, 19.266], [3.444, 9.494, 21.651], [8.693, 9.494, 21.654], [6.212, 7.743, 23.415], [10.46, 2.917, 17.474], [4.335, 6.377, 18.766], [5.129, 1.055, 18.422], [9.61, 6.316, 18.459], [2.538, 7.694, 15.66], [8.891, 4.307, 18.008], [7.305, 7.744, 15.69], [5.707, 1.169, 14.286], [8.038, 3.264, 14.542], [8.727, 4.634, 15.909], [7.405, 5.891, 15.66], [3.977, 1.564, 14.008], [0.963, 9.195, 15.935], [6.58, 5.006, 14.336], [5.168, 4.012, 14.954], [5.068, 7.657, 14.335], [3.389, 4.5, 17.94], [6.114, 10.051, 14.952], [5.594, 7.77, 12.516], [5.162, 3.986, 18.712]]}, "run_times": ["melt and quench of 2 cells with the learned potential PET-MAD, 64 runs (164 atoms): 2,582 to 6,351 s each on 4 vCPUs (AMD EPYC, Intel Xeon).", "r²SCAN relaxation, 127 runs (164 atoms): 113 to 1,102 s each on 16 vCPUs (AMD EPYC, Intel Xeon).", "HSE06 single point, 4 runs (164 atoms): 692 to 893 s each on 16 vCPUs (AMD EPYC, Intel Xeon)."]}